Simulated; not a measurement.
{"formula": "Rb2TlNi2F7", "space_group": "I4/mmm", "property": "refractive index and optical absorption", "method": {"name": "r²SCAN+U by independent particles, moved to HSE06's gap, without excitons, local fields, phonons or spin–orbit coupling", "program": "dft", "known_error": "We have no test on magnets, and in our tests on 54 other crystals with direct gaps over 1.2 eV, it missed the refractive index measured below the gap by 3% on average."}, "notes": ["In a magnet one shift for all transitions is crude, and those within an ion's own shell, which colour many such crystals, are missing. If p, d or f levels of Tl form a band edge, spin–orbit coupling mixes them, which can brighten a weak or forbidden transition, though not one that parity forbids, and can shrink the spread between polarisations.", "The onsets share the error of HSE06's gap. In our tests on 44 magnetic insulators of 3d metals, HSE06 missed the measured gap, mostly an edge of absorption, by 0.7 eV on average, and was usually too wide.", "The remaining notes are on the crystal's structure and ground state.", "In our tests on five chlorides and bromides, the gap in r²SCAN with a U was up to 1.5 eV too narrow. We have tested no fluoride, whose gap may be several eV too narrow.", "r²SCAN+U can choose the wrong magnetic order, or give one to a crystal that really has none."], "values": {"refractive_index_at_long_wavelengths": 1.63, "electronic_permittivity": 2.66, "refractive_index_at_589_nm": 1.65, "refractive_index_at_589_nm_by_polarisation": {"across c": 1.65, "along c": 1.64}, "birefringence_at_long_wavelengths": 0.006, "birefringence_at_589_nm": 0.008, "abbe_number": 48, "onset_of_direct_absorption_at_1_per_μm_eV": 5.04, "onset_above_band_gap_eV": 0.0, "onset_of_direct_absorption_at_10_per_μm_eV": 6.31, "direct_absorption_at_589_nm_per_μm": 0, "efficiency_of_an_ideal_solar_cell_0.5_μm_thick_by_direct_absorption_percent": 0.0}, "structure": {"cell": {"a": 4.092, "c": 21.898}, "sites": [["Rb", "4e", 0, 0, 0.1852], ["Tl", "2a", 0, 0, 0], ["Ni", "4e", 0, 0, 0.4063], ["F", "2b", 0, 0, 0.5], ["F", "4e", 0, 0, 0.3152], ["F", "8g", 0, 0.5, 0.0944]], "relaxed_in": "r²SCAN+U (U = 2.4 eV on Ni)", "starting_structure": "a calculated one from the Alexandria database"}, "ground_state": {"method": "r²SCAN+U", "program": "dft", "energy_above_hull_meV_per_atom": 17, "magnetic_order": "antiferromagnetic"}, "notes_on_the_results": {"notes": ["Every transition is moved up by 0.95 eV, which makes the least direct gap 5.04 eV, as in HSE06. That is also its band gap.", "The transition across r²SCAN+U's least direct gap is weak: its Kane energy 2|p|²/m is 0.32 eV, as a mean over polarisations (0.48 across c and 0.00 along c). Several states lie at each end, and the Kane energy is summed over those at one end. The first transition at that point whose mean Kane energy is 1 eV or more lies 1.25 eV higher.", "Some polarisation reaches 1 per μm at 5.04 eV, and each has done so by 5.75 eV. But they don't all reach it at once until 6.35 eV. By axis, it is first reached at 5.04 eV across c and 5.75 eV along c.", "Up to 12 eV, the mean ε₂, smoothed by 0.1 eV, has peaks of 2.1 at 6.8 eV, 2.3 at 7.6 eV, 2.1 at 8.5 eV and 2.2 at 9.4 eV."]}, "run_times": {"this_property": ["HSE06 single point with band energies (24 atoms, 20 k-points, bands at 4 k-points, spin-polarised): 66 s on 16 vCPUs (Intel Xeon).", "r²SCAN+U single point with independent-particle optics (24 atoms, 100 k-points, 213 bands, k·p interpolation between the k-points, spin-polarised): 2.8 min on 16 vCPUs (Intel Xeon).", "r²SCAN+U single point with independent-particle optics (24 atoms, 100 k-points, 1 k-point for the optics, 63 empty bands, spin-polarised): 81 s on 16 vCPUs (Intel Xeon).", "Together these used 83 vCPU-minutes."]}}